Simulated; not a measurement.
{"material": "amorphous Si₃₅Te₆₅", "nominal_atomic_percent": {"Si": 35.0, "Te": 65.0}, "how_its_cells_were_made": "A learned potential (a NEP) cooled 6 melts of about 100 atoms (starting temperature 1200 K) at 0.7 K/ps, under 0.3 GPa, and another, PET-MAD, annealed them. VASP, in r²SCAN+rVV10 without spin, then relaxed each glass's atoms and volume at 0 K. The melts were cooled under a load, which was chosen to bring six trial glasses near their measured densities. So fast a quench leaves more disorder than a real glass has, and the composition may really crystallise or unmix.", "cell": "Number 1 of 6. One cell's values scatter about the glass's.", "atoms_in_the_cell": {"Si": 35, "Te": 65}, "structure": {"method": "A learned potential's quench, last relaxed in r²SCAN+rVV10 by our DFT code.", "cubic_cell_side_angstrom": 15.246, "positions_angstrom": {"Si": [[6.23, 9.29, 7.99], [12.51, 13.54, 10.7], [1.21, 2.14, 3.56], [1.73, 15.05, 14.58], [5.99, 3.27, 6.67], [4.07, 14.17, 12.66], [5.1, 12.66, 9.44], [4.38, 1.22, 9.7], [2.85, 9.44, 2.56], [14.93, 4.38, 10.98], [0.63, 9.6, 7.5], [1.89, 10.19, 5.53], [4.37, 10.73, 8.32], [7.17, 6.92, 10.81], [12.21, 9.27, 2.72], [13.9, 10.74, 8.3], [2.06, 8.25, 0.67], [11.86, 1.75, 11.92], [6.86, 3.86, 2.98], [0.12, 1.51, 1.58], [9.95, 14.35, 13.61], [15.0, 8.28, 0.68], [13.38, 3.44, 3.85], [9.34, 13.51, 1.44], [10.54, 11.41, 4.28], [7.59, 6.72, 13.13], [7.09, 5.29, 7.38], [9.77, 4.59, 4.46], [5.18, 8.65, 15.23], [12.39, 8.06, 14.39], [5.04, 6.4, 0.7], [7.23, 2.44, 4.9], [3.57, 2.2, 3.84], [13.64, 7.09, 8.88], [7.51, 0.11, 4.41]], "Te": [[14.02, 6.18, 14.94], [3.13, 9.2, 13.85], [5.87, 5.05, 13.95], [0.42, 4.48, 3.95], [7.39, 13.31, 6.12], [10.52, 12.8, 6.39], [7.68, 9.28, 10.08], [6.21, 6.36, 2.95], [2.76, 7.97, 4.62], [3.99, 15.19, 4.94], [5.26, 1.09, 12.05], [3.73, 11.75, 6.13], [14.45, 11.89, 10.51], [13.96, 10.06, 14.47], [2.6, 5.81, 0.98], [13.12, 1.68, 5.66], [9.19, 4.04, 2.05], [1.62, 14.4, 12.12], [3.68, 3.86, 5.78], [9.83, 1.64, 13.43], [2.74, 3.09, 9.11], [9.82, 5.61, 13.45], [12.06, 9.07, 8.8], [12.19, 5.04, 8.69], [10.68, 8.29, 0.98], [4.98, 2.61, 1.77], [14.43, 8.22, 3.13], [1.44, 11.42, 3.34], [7.73, 13.86, 14.76], [3.94, 14.01, 15.15], [1.91, 3.45, 11.75], [2.34, 9.65, 9.41], [13.42, 12.35, 6.45], [10.2, 12.85, 11.54], [4.72, 6.32, 10.57], [8.56, 11.47, 2.69], [11.15, 7.68, 12.21], [14.49, 3.5, 8.67], [11.52, 13.47, 0.15], [15.2, 7.25, 6.9], [12.58, 11.8, 2.83], [5.3, 12.11, 11.9], [1.54, 2.32, 14.91], [8.46, 6.5, 5.59], [8.44, 5.12, 9.53], [0.41, 0.51, 5.34], [7.5, 13.26, 8.95], [10.9, 8.99, 4.84], [7.24, 9.76, 5.88], [9.52, 2.64, 6.03], [15.05, 6.92, 10.99], [12.99, 2.39, 1.6], [12.08, 5.52, 4.33], [0.13, 14.29, 1.12], [5.22, 10.12, 2.04], [13.41, 15.08, 12.49], [12.47, 14.89, 8.55], [5.05, 6.91, 7.87], [9.69, 0.13, 3.11], [3.27, 14.34, 8.89], [5.73, 14.12, 3.11], [7.41, 9.03, 14.15], [10.76, 1.5, 9.69], [13.07, 3.82, 12.66], [6.53, 1.61, 8.47]]}}, "density": {"method": "The volume that VASP's r²SCAN+rVV10 gave after the learned potential's quench.", "known_error": "It was about 4% under the measured density in 32 chalcogenide glasses and films.", "g_per_cm3": 4.35}, "thermal_conductivity": {"method": "Calculated by the harmonic theory of Allen and Feldman, in r²SCAN+rVV10 without spin, by our plane-wave PAW DFT code. That relaxed the cell's atoms again at its volume, to 0.003 eV/Å, and found its force constants by perturbation theory, at 300 eV and Γ. They were interpolated to 4×4×4 wavevectors, with the long-ranged forces of the Born charges. A mode's diffusivity sums its couplings to the others by the heat flux, and we gave that sum's delta function a Gaussian's standard deviation of 0.35 meV, which is four spacings of the lower half of the modes. The modes have Bose–Einstein statistics, and the structure is frozen at every temperature. Anharmonicity, the long free paths of sound waves, any electrons' heat and a film's interfaces are left out.", "known_error": "It usually reads low, and it failed its check on changes. For about 35 chalcogenide glasses and films at room temperature, it gave a median of about 0.75 of the measured value, and 0.6 to 1.15 for eight in ten. Most bulk selenides read about 0.7, as did Ge₂Sb₂Te₅, the best-measured film, while one laboratory's films and two Te-rich glasses mostly read high. It followed the changes among bulk Ge–Ga–Se glasses, but among like tellurides it did worse than assuming none. Other temperatures are unchecked, and many such glasses soften or crystallise below 600 K.", "at_300_k_w_per_m_k": 0.124, "along_x_y_and_z_at_300_k_w_per_m_k": [0.123, 0.105, 0.145], "by_temperature_w_per_m_k": {"100 K": 0.109, "150 K": 0.116, "200 K": 0.12, "250 K": 0.123, "300 K": 0.124, "400 K": 0.126, "500 K": 0.127, "600 K": 0.127}}, "dielectric_response": {"method": "Perturbation theory in r²SCAN+rVV10 by our DFT code, on one shifted k-point, with the ions' part from the harmonic modes at Γ. One soft mode can dominate that part in a cell.", "known_error": "These weren't checked against measurements, and defect levels in a quenched cell's gap can inflate them. In 99 chalcogenide cells the electronic constant was a median 6% above that of a method in VASP, and the static one 9%. In this cell, the program warned that the k-points may be too few for this response.", "electronic_dielectric_constant": 8.38, "static_dielectric_constant": 10.6, "mean_born_charges_e": {"Si": 1.62, "Te": -0.87}}, "run_times": ["r²SCAN+rVV10 relaxation, perturbation theory with a field and Allen–Feldman sums in our DFT code (100 atoms): 2,345 s on 16 vCPUs (AMD EPYC)."]}